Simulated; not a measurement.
{"formula": "Mg4TeSe3", "space_group": "R3m", "property": "lattice thermal conductivity", "of": {"temperature_K": 300}, "method": {"name": "the phonons' Boltzmann equation with three-phonon, four-phonon and isotope scattering, and wave-like tunnelling between branches, on forces from r²SCAN+rVV10", "program": "The DFT code, phono3py 4.13 and FourPhonon 1.3, with our own scripts for the force constants", "known_error": "In our test of r²SCAN near 300 K on 44 crystals that are bonded in three dimensions, it lay typically 13% above single crystals' measured values and 50% above polycrystals', and one in ten was off by a factor of 2."}, "notes": ["Te and Se are ordered here on sites with like surroundings, over which a real sample may mix them at random. The conductivity is the ordered model's. Scattering by disorder is left out, so the disordered alloy's may be several times lower, above all where it mixes unlike masses.", "The conductivity is a mean over directions, for the perfect lattice as it is at 0 K, whether or not that survives to this temperature.", "The force constants were fitted to the forces in 170 randomly displaced supercells, with Born charges found by perturbation theory with r²SCAN.", "The strongest bonds set the cubic forces' share, which says little of a loosely held atom.", "The carriers' medians are weighted by the heat that each mode carries, and that of the free path needn't be the product of the other two. These medians follow whichever modes still carry the heat, so more scattering can raise them.", "Branches are counted from the lowest at each wavevector.", "The phonons' mesh has 1,521 wavevectors, and a listed mode's share of the heat is that of all its equivalent wavevectors together. The modes nearest Γ also stand for the longer waves that the mesh misses, so their shares, and those of the lowest frequencies, depend on the mesh. The four-phonon rates are sampled at random, so the lifetime and share of a mode that is scattered mostly that way can be far off.", "Tunnelling between branches is in the conductivity, and is left out of the shares of the heat and of the medians.", "The grains' walls are taken to scatter every phonon. The values by axis within one grain have the bulk crystal's tunnelling.", "An element's sites are numbered in the order in which the structure lists them.", "Wavevectors q are in the reciprocal axes of the conventional cell.", "The values leave out spin–orbit coupling.", "The remaining notes are on the crystal's structure and ground state.", "The gap in r²SCAN+rVV10 is typically 20 to 30% too narrow, by our tests.", "With spin–orbit coupling a gap in r²SCAN+rVV10 is usually too narrow, so it needn't be nearer the real one than the gap without."], "structure": {"cell": {"a": 4.278, "c": 42.023}, "sites": [["Mg", "3a", 0, 0, 0], ["Mg", "3a", 0, 0, 0.2403], ["Mg", "3a", 0, 0, 0.4936], ["Mg", "3a", 0, 0, 0.7467], ["Te", "3a", 0, 0, 0.3065], ["Se", "3a", 0, 0, 0.0611], ["Se", "3a", 0, 0, 0.5547], ["Se", "3a", 0, 0, 0.8078]], "relaxed_in": "r²SCAN+rVV10", "starting_structure": "a calculated one, made by putting other elements into a structure from the Materials Project or the Crystallography Open Database and relaxing it with the learned potential PET-OMat"}, "values": {"conductivity_W_per_m_K": 12, "conductivity_by_axis_W_per_m_K": {"a": 13, "b": 13, "c": 8.4}, "isotopically_pure_conductivity_W_per_m_K": 13, "conductivity_in_100_nm_grains_W_per_m_K": 6.3, "conductivity_by_axis_within_one_100_nm_grain_W_per_m_K": {"a": 7.7, "b": 7.7, "c": 3.6}, "frequency_below_which_heat_is_carried_in_100_nm_grains_cm-1": {"50%": 66, "90%": 110}, "percent_of_heat_by_the_lowest_three_branches_in_100_nm_grains": 35, "lattice_thermal_diffusivity_mm2_per_s": 8.5, "isochoric_heat_capacity_MJ_per_m3_K": 1.38, "heat_carriers": {"median_free_path_nm": 66, "median_speed_km_per_s": 2.2, "median_lifetime_ps": 29, "percent_of_heat_capacity_that_carries_half_the_heat": 2.9}, "frequency_below_which_heat_is_carried_cm-1": {"50%": 50, "90%": 95}, "percent_of_heat_by_frequency_cm-1": {"0 to 20": 12, "20 to 40": 28, "40 to 60": 19, "60 to 80": 18, "80 to 100": 15, "100 to 120": 4, "over 120": 5}, "percent_of_heat_by_branch": {"1": 15, "2": 20, "3": 16, "4": 8, "5": 9, "6": 6, "7 to 24": 27}, "modes_that_carry_the_most_heat": [{"branch": 3, "at": "q = (1/13, 0, 0)", "equivalent_wavevectors": 6, "frequency_cm-1": 32, "speed_km_per_s": 4.5, "lifetime_ps": 100, "percent_of_heat": 2.9}, {"branch": 3, "at": "q = (0, 0, 1/3)", "equivalent_wavevectors": 2, "frequency_cm-1": 13, "speed_km_per_s": 4.9, "lifetime_ps": 650, "percent_of_heat": 2.2}, {"branch": 3, "at": "q = (0, 1/13, 1/3)", "equivalent_wavevectors": 6, "frequency_cm-1": 31, "speed_km_per_s": 4.1, "lifetime_ps": 100, "percent_of_heat": 2.2}, {"branch": 2, "at": "q = (1/13, 0, 0)", "equivalent_wavevectors": 6, "frequency_cm-1": 16, "speed_km_per_s": 2.3, "lifetime_ps": 260, "percent_of_heat": 2.0}, {"branch": 2, "at": "q = (0, 1/13, 1/3)", "equivalent_wavevectors": 6, "frequency_cm-1": 18, "speed_km_per_s": 2.4, "lifetime_ps": 250, "percent_of_heat": 1.8}, {"branch": 3, "at": "q = (1/13, 0, 1/3)", "equivalent_wavevectors": 6, "frequency_cm-1": 35, "speed_km_per_s": 4.2, "lifetime_ps": 71, "percent_of_heat": 1.5}, {"branch": 2, "at": "q = (1/13, 0, 2/3)", "equivalent_wavevectors": 6, "frequency_cm-1": 21, "speed_km_per_s": 3.2, "lifetime_ps": 140, "percent_of_heat": 1.4}, {"branch": 1, "at": "q = (0, 1/13, 1/3)", "equivalent_wavevectors": 6, "frequency_cm-1": 17, "speed_km_per_s": 2.4, "lifetime_ps": 190, "percent_of_heat": 1.3}], "heat_capacity_weighted_anharmonic_linewidth_percent_of_frequency": 0.77, "cubic_forces_at_classical_thermal_displacements_percent_of_harmonic": 22, "four_phonon_percent_of_heat_carrying_phonons_scattering": 16, "tunnelling_percent_of_conductivity": 1}, "ground_state": {"method": "r²SCAN+rVV10", "program": "dft", "energy_above_hull_meV_per_atom": 37, "magnetic_order": "none"}, "notes_on_the_results": {"notes": ["The conductivity would be 22% higher without four-phonon scattering, and 3% lower in the relaxation-time approximation.", "Our own correction for the longest sound waves, which phono3py's mesh samples poorly, gives 6% of the conductivity.", "By the fitted force constants, the lowest optical mode at Γ is 35 cm⁻¹, moving the atoms mostly perpendicular to c, with 49% of its kinetic energy on Te, 32% on Se (16% on Se3 and 15% on Se2) and 19% on Mg; and the lowest mode of the waves that double the cell, at q = (0, 0, 3/2), is 21 cm⁻¹, moving the atoms mostly perpendicular to c, with 46% of its kinetic energy on Se (27% on Se1 and 17% on Se3), 33% on Te and 20% on Mg. Under 40 cm⁻¹ the fit can be off by tens of cm⁻¹, and can hide a weak instability.", "A separate calculation of its harmonic spectrum, by frozen waves, found no imaginary mode at its own wavevectors."]}, "run_times": {"this_property": ["Drawing of randomly displaced supercells: 1 s on 4 vCPUs (Intel Xeon).", "r²SCAN+rVV10 single point, 174 runs: from 8 s (40 atoms, 4 k-points) to 31 s (40 atoms, 24 k-points) on 16 vCPUs (AMD EPYC), summing to 38 min.", "r²SCAN DFPT permittivity and Born charges with their ground state (8 atoms, 100 k-points, further k-points of its own for the field's response): 15 s on 16 vCPUs (AMD EPYC).", "phono3py and FourPhonon, phonon Boltzmann transport with three-phonon scattering and randomly sampled four-phonon processes, after a fit of force constants to given forces (8 atoms, 1,521 three-phonon q-points): 2.8 min on 16 vCPUs (Intel Xeon).", "Together these used 11 vCPU-hours."]}}